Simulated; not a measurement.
{"material": "amorphous In₁₉Sb₁₉Ge₁₃Se₄₉", "family": "selector and phase-change alloys", "design": {"base": "Se", "second": "Sb", "second_percent": 19, "third": "In", "third_percent": 19, "fourth": "Ge", "fourth_percent": 13}, "nominal_atomic_percent": {"Ge": 13.0, "In": 19.0, "Sb": 19.0, "Se": 49.0}, "method": "One cell of this glass, which learned potentials quenched from the melt and DFT then relaxed. One cell's values scatter about the glass's. The melts were cooled under a load, which was chosen to bring six trial glasses near their measured densities. So fast a quench leaves more disorder than a real glass has, and the composition may really crystallise or unmix. VASP then calculated the cells in r²SCAN+rVV10 at one k-point, without spin. A cell counts as relaxed if no force is over 0.15 eV/Å. A learned potential proposes how the ions follow a strain or a field, and directions in which it slides are pinned. That can leave one cell's modulus a fifth too high. The moduli are Voigt's averages, an upper bound. Neighbours are counted within 0.4 Å of the sum of their covalent radii but not across four-membered rings, and their means are over the atoms. The mean bond length averages each kind of bond's median. The formation energy is from the elements' crystals and molecules, whose runs had their own cutoff and k-meshes, with no correction. The electrons' responses are plain r²SCAN's. The spectrum is of independent electrons on a finer mesh, with the empty bands raised by HSE06's shift. Tauc's line is fitted where α is 100,000 to 400,000 per cm. The index is at 1550 nm, from that spectrum alone. The index leaves out the defects' absorption, below the Tauc gap or under 0.25 eV in r²SCAN. A nearly gapless cell's index can be a fifth from the others'.", "check_against_measurements": {"summary": "Against measurements on chalcogenide films and glasses, this method's mean error, and its root-mean-square error in a change, were: density 3% low and 4% (32 cases, and 1 with no value); Young's modulus 14% low and 20% (32 cases); index 7% high and 11% (18 cases); dielectric constant κ 4% high and 24% (8 cases, and 2 with no value); Tauc gap 22% low and 29% (27 cases). Over amorphous materials of all sorts, they were 1% high and 2% for 50 bond lengths, and 1% high and 13% for 53 coordination numbers. Between like materials the Tauc gap did no better than predicting no change. There were too few cases to judge dielectric constant κ. No formation energy or thermal conductivity was compared.", "properties": {"density": {"bar": "met", "least_change_taken_as_resolved": "10%"}, "Young's modulus": {"bar": "missed, with an error in a change of 20%, against a bar of 13% and 44% for predicting no change", "least_change_taken_as_resolved": "22%"}, "refractive index": {"bar": "missed, with an error in a change of 11%, against a bar of 3.5% and 22% for predicting no change", "least_change_taken_as_resolved": "13%"}, "mean bond length": {"bar": "missed, with an error in a change of 2.7% among films, against a bar of 2% and 22% for predicting no change", "least_change_taken_as_resolved": "4%"}, "mean coordination number": {"bar": "missed, with an error in a change of 13% (15% among films), against a bar of 10% and 69% for predicting no change", "least_change_taken_as_resolved": "17%"}}, "failed": {"Tauc gap, between like materials": "an error in a change of 29%, against a bar of 9% and 24% for predicting no change"}}, "atoms_in_the_cell": {"Ge": 13, "In": 19, "Sb": 19, "Se": 49}, "density_g_per_cm3": 5.331, "youngs_modulus_gpa": 26.925, "mean_coordination": 3.06, "mean_bond_length_angstrom": 2.659, "formation_energy_ev_per_atom": -0.273, "refractive_index": 3.726, "tauc_gap_ev": 0.737, "bulk_modulus_gpa": 18.257, "shear_modulus_gpa": 10.734, "hse06_gap_between_levels_at_gamma_ev": 0.964, "failures": ["It gave no response to a field. The electrons didn't reach self-consistency."], "structure_from_the_learned_potential": {"cubic_cell_side_angstrom": 14.19, "positions_angstrom": {"Ge": [[12.078, 6.758, 9.238], [7.873, 8.166, 14.179], [3.094, 1.307, 4.903], [2.776, 12.346, 2.429], [12.276, 0.78, 5.164], [1.439, 10.925, 11.484], [12.576, 2.274, 11.688], [0.365, 12.853, 2.664], [1.185, 8.903, 2.041], [10.416, 6.628, 12.259], [5.637, 0.182, 1.632], [11.641, 4.99, 7.537], [10.896, 1.395, 13.383]], "In": [[4.998, 10.82, 13.775], [12.414, 12.46, 11.104], [8.657, 5.492, 5.118], [1.337, 14.075, 9.647], [6.665, 4.928, 12.405], [9.476, 10.268, 11.117], [12.925, 4.291, 1.139], [4.338, 2.074, 12.155], [1.838, 10.614, 7.187], [11.197, 1.712, 9.424], [0.43, 1.902, 4.378], [12.678, 11.476, 1.394], [2.303, 4.995, 2.747], [0.341, 7.537, 12.766], [12.766, 10.792, 5.247], [8.412, 5.045, 9.394], [8.613, 12.569, 14.036], [11.442, 13.87, 7.494], [4.605, 7.19, 13.92]], "Sb": [[1.727, 6.168, 8.399], [1.939, 1.813, 0.261], [8.584, 5.956, 1.373], [2.264, 4.331, 6.247], [4.601, 1.22, 8.173], [4.352, 6.066, 9.6], [7.211, 9.702, 9.364], [5.815, 13.62, 10.457], [12.922, 9.308, 8.764], [9.099, 1.561, 3.49], [13.222, 7.612, 3.231], [6.889, 12.228, 8.112], [8.292, 1.04, 10.548], [4.853, 11.084, 6.33], [8.424, 8.64, 6.985], [4.278, 8.965, 9.693], [9.235, 12.191, 4.487], [4.859, 3.132, 6.042], [0.478, 4.011, 9.9]], "Se": [[8.411, 1.075, 13.176], [14.148, 0.912, 1.829], [2.658, 2.22, 9.742], [3.76, 13.0, 0.294], [0.405, 12.657, 5.04], [3.095, 12.238, 10.209], [13.364, 3.265, 7.711], [12.367, 6.843, 0.835], [11.018, 2.777, 4.674], [0.655, 3.863, 13.603], [7.077, 10.075, 5.251], [11.597, 9.749, 3.085], [3.257, 9.349, 12.563], [9.498, 9.888, 13.819], [3.441, 6.088, 4.742], [8.264, 0.114, 5.593], [6.129, 5.056, 0.788], [1.197, 9.098, 9.717], [4.42, 13.605, 3.783], [9.907, 12.788, 10.334], [5.944, 9.043, 1.251], [6.822, 11.763, 12.193], [14.055, 8.749, 6.193], [11.276, 13.007, 13.889], [13.626, 12.564, 8.617], [10.775, 2.831, 1.063], [4.222, 8.648, 7.074], [8.19, 7.425, 3.404], [11.328, 13.563, 3.384], [9.294, 4.461, 12.025], [6.801, 7.615, 12.078], [11.151, 6.201, 5.589], [7.494, 3.58, 3.844], [3.562, 2.876, 1.953], [7.259, 12.537, 2.038], [3.057, 10.061, 3.104], [0.389, 10.123, 0.158], [2.199, 6.925, 0.954], [7.147, 6.275, 7.195], [14.057, 4.434, 3.517], [9.776, 3.469, 7.863], [6.476, 3.258, 10.249], [12.164, 9.834, 11.441], [14.023, 0.223, 11.921], [2.8, 14.037, 6.93], [12.6, 5.596, 11.258], [3.797, 5.297, 12.059], [10.647, 11.426, 6.694], [9.801, 7.366, 9.795]]}}, "structure_relaxed_by_dft": {"cubic_cell_side_angstrom": 14.26, "positions_angstrom": {"Ge": [[12.71, 6.383, 9.698], [7.903, 8.367, 0.14], [3.153, 1.093, 4.876], [2.626, 12.194, 2.476], [12.497, 0.721, 5.149], [1.499, 10.811, 11.803], [12.482, 2.519, 11.533], [0.079, 12.491, 2.473], [1.362, 8.751, 2.243], [9.981, 6.83, 12.345], [5.53, 0.125, 1.616], [11.716, 5.061, 7.814], [10.803, 1.647, 13.237]], "In": [[5.115, 10.946, 13.883], [12.39, 12.557, 11.094], [8.906, 5.574, 5.212], [1.211, 14.223, 9.721], [6.503, 5.131, 12.642], [9.655, 10.179, 11.221], [13.062, 4.172, 1.19], [4.317, 2.244, 11.902], [1.74, 10.723, 7.502], [10.895, 1.663, 9.489], [0.56, 1.593, 4.143], [12.294, 10.983, 0.848], [2.455, 4.758, 2.638], [0.267, 7.532, 12.973], [12.856, 10.728, 5.393], [8.242, 5.242, 9.286], [8.631, 13.049, 14.0], [11.565, 14.043, 7.49], [4.661, 7.43, 0.022]], "Sb": [[2.153, 6.285, 8.146], [1.899, 1.672, 0.024], [8.612, 6.087, 1.496], [2.603, 4.221, 6.205], [4.524, 1.05, 8.195], [4.621, 6.183, 9.613], [7.313, 9.879, 9.396], [5.586, 13.591, 10.606], [12.944, 9.067, 9.115], [9.347, 1.602, 3.475], [13.454, 7.486, 3.458], [6.601, 12.351, 8.162], [8.046, 1.09, 10.418], [4.587, 11.145, 6.398], [8.466, 8.871, 6.965], [4.483, 9.096, 9.577], [9.413, 12.265, 4.5], [5.06, 2.769, 5.98], [0.494, 4.567, 9.754]], "Se": [[8.241, 1.391, 13.019], [0.012, 0.694, 1.643], [2.587, 2.26, 9.54], [3.668, 12.962, 0.334], [0.477, 12.475, 4.932], [2.941, 12.41, 10.479], [13.567, 3.493, 7.66], [12.543, 6.789, 1.091], [11.26, 2.772, 4.695], [0.59, 3.773, 13.582], [7.056, 10.309, 5.349], [11.83, 9.504, 3.301], [3.519, 9.387, 12.524], [9.465, 10.129, 13.936], [3.694, 5.913, 4.561], [8.486, 0.146, 5.618], [6.093, 5.263, 0.994], [1.224, 9.085, 9.876], [4.396, 13.463, 3.756], [9.923, 12.649, 10.293], [6.013, 9.302, 1.452], [6.917, 11.899, 12.264], [14.184, 8.785, 6.539], [11.192, 13.588, 13.936], [13.689, 12.571, 8.628], [10.711, 3.075, 0.902], [4.289, 8.6, 7.012], [8.355, 7.561, 3.525], [11.503, 13.568, 3.391], [8.925, 4.6, 11.845], [6.671, 7.835, 12.363], [11.27, 6.43, 5.946], [7.813, 3.735, 3.771], [3.632, 2.672, 1.682], [7.38, 12.761, 1.983], [3.235, 9.963, 3.208], [0.668, 10.008, 0.385], [2.27, 6.799, 0.958], [7.189, 6.462, 7.107], [0.045, 4.2, 3.53], [9.779, 3.623, 7.876], [6.419, 3.108, 9.784], [12.363, 9.955, 11.766], [13.89, 0.34, 11.854], [2.655, 14.024, 6.906], [12.163, 5.729, 11.952], [3.905, 5.346, 12.011], [10.716, 11.544, 6.738], [9.809, 7.571, 9.951]]}}, "run_times": ["melt and quench on a learned NEP in LAMMPS, and an anneal on PET-MAD-S 1.6, 6 runs (100 atoms): 884 to 1,449 s each on 4 vCPUs (AMD EPYC, Intel Xeon).", "r²SCAN+rVV10 relaxation in VASP, 6 runs (100 atoms): 611 to 1,559 s each on 16 vCPUs (AMD EPYC, Intel Xeon).", "r²SCAN response to a field in VASP, 3 runs (100 atoms): 3,006 to 5,455 s each on 16 vCPUs (AMD EPYC).", "r²SCAN+rVV10 force constants in VASP, 3 runs (100 atoms): 489 to 929 s each on 16 vCPUs (AMD EPYC, Intel Xeon).", "r²SCAN+rVV10 elastic constants in VASP, 6 runs (100 atoms): 692 to 1,238 s each on 16 vCPUs (AMD EPYC, Intel Xeon).", "HSE06 levels in VASP, 4 runs (100 atoms): 244 to 327 s each on 16 vCPUs (AMD EPYC, Intel Xeon).", "r²SCAN optical spectrum in VASP, 4 runs (100 atoms): 475 to 690 s each on 16 vCPUs (AMD EPYC, Intel Xeon).", "r²SCAN response to a field in VASP, with no result: 7,743 s on 16 vCPUs (AMD EPYC)."]}